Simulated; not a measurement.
{"defect": "a dangling bond on Si, backed by three O", "passivant": "O", "place": "4.3 Å into the amorphous SiO₂ from interface 2, Si(110) under SiO₂", "stack": "SiO₂ on Si(110)", "series": ["one dangling bond's passivants (at H127, a dangling bond on Si, backed by three O) in a stack of SiO₂ on Si(110), by the passivant", "O on the dangling bonds in a stack of SiO₂ on Si(110)", "O, at the dangling bond that H127 leaves in a stack of SiO₂ on Si(110), and in stacks of the same bonding, by the channel's share of Ge"], "model": "The clean cell has 231 atoms and is 10.9 × 11.5 Å in the plane. It repeats 19 Å of Si and 12 Å of amorphous SiO₂, with no vacuum. In the plane the Si has r²SCAN's lattice constant (a = 5.444 Å). The film is one small, fully bonded network of about 2.3 g/cm³, which stands in for the glass. The channel's atoms with one, two and three bonds to O number 10, 1 and 0 at interface 1, and 10, 0 and 0 at interface 2. The cell is one of 48 networks that were annealed by switching bonds under a model of springs, with six H atoms on chosen sorts of site. The learned potential PET-MAD relaxed the lowest, and r²SCAN chose among eight for a low energy, a clean gap, a small field in the channel and a usual density. The cell was aged until 47 anneals and pushes with PET-MAD proposed nothing that r²SCAN put 0.01 eV lower. r²SCAN then relaxed its atoms and its period. A real interface has many local structures, and this is only one.", "method": "Plane-wave PAW DFT in our DFT code, with waves that fade out about a cutoff of 510 eV and end at 561, the one k-point (¼, ¼, ¼) and 0.01 eV of Gaussian smearing. The meta-GGA r²SCAN and the screened hybrid HSE06 each relaxed all the atoms, at a fixed lattice. The learned potential PET-MAD, which knows no charge, relaxed 22 starts of the bare defect and 40 with the passivant, and proposed their forms. Rough neutral single points, and then the relaxed states' orbitals, suggested which charges could be stable with the Fermi level between about -1.6 and 2.7 eV on HSE06's scale below. No charge past ±4 was tried, nor past ±2 in a cell that differs from the clean one only by an O atom or an added H. r²SCAN relaxed the likeliest forms, and any that were built by rule, with the charge +1, 0 or −1 when bare and +1, 0 or −1 with the passivant. In each charge that the passivated one held, it also relaxed any new form among the lowest two that another learned potential found from those forms and 32 or more distortions. For the passivated defect that search had two rounds, whose starts and forms are counted together, repeats included. The second had more and other distortions, and handed up to twice as many forms to r²SCAN. HSE06 relaxed the lowest of them, and further starts. Each charge's lowest state was then solved again with a free spin and a search for lower electronic states. A charge counts only if it stays at the defect, and its periodic images are removed by this study's own solution of Komsa and Pasquarello's model for layered dielectrics. The single points are only of the charges that HSE06 holds. So small a cell can't show a shallow level. A layer's band edges are calculated apart, in the same functional on a k-mesh, and lined up by the potential at its inner atoms. They are the bulk material's, and lack a thin layer's confinement, though a monolayer's are those of the lone sheet. A crystal's have r²SCAN's shift from spin–orbit coupling, which nothing else has, and a glass's lie in the tails of its bands. No energy has vibrations or temperature.", "known_errors": "Against 10 measured activation energies of H₂'s reaction with dangling bonds and of the H's loss, with zero-point terms, HSE06 was 0.35 eV off on average (16% of their size). That missed our marks, but beat predicting no change between like cases. The others' mean misses were: HISS 0.36 eV (17%), r²SCAN 0.39 eV (18%). At the Si and Ge of a channel, its barriers counted from H₂ in the gas were on average 0.33 eV too low (21%), and its energies to free an H atom 0.48 eV too high (18%). Some of the measured barriers count from H₂ dissolved in the oxide, which could move that first error by 0.1 eV (6%) either way. Those are all in Si, SiGe, SiC or SiO₂, and no other material's, passivant's or step's energy was checked. r²SCAN's anharmonic X–H stretches were on average 2.6% from 12 measured ones, some of them on free surfaces. That failed our check, as it did no better between like cases than predicting no change. Against 10 measured levels of dangling bonds at Si and SiC under SiO₂, HSE06 was 0.58 eV off on average (28% of the gap). That failed our check, as it did no better between like cases than predicting no change. On Si its +1/0 levels were on average 0.31 eV too low (28%), and its 0/−1 levels 0.13 eV too high (12%). On SiC those of a C adatom over a second-layer C, which may not be the measured centre, were 2.01 eV too high (62%). Against 46 measured levels of main-group defects in bulk crystals, placed in the middle of such stacks' channels, HSE06 gave a value for 43, and was 0.13 eV off on average (7% of the gap). That missed our marks, but beat predicting no change between like cases. Against 24 measured levels of transition metals placed likewise, HSE06 was 0.18 eV off on average (13% of the gap). That passed our check. Against 9 measured levels in insulators, which are less surely assigned, HSE06 gave a value for 7, and was 0.54 eV off on average (8% of the insulator's calculated gap), mostly too low. That missed our marks, but beat predicting no change between like cases. Against 36 measured valence offsets at insulators, HSE06 was 0.73 eV off on average (36% of their size), mostly too low. That missed our marks, but beat predicting no change between like cases. HSE06's isotropic hyperfine couplings were a median of 22% from 9 measured ones. That missed our marks, but beat predicting no change between like cases. This stack's HSE06 barrier for holes from Si into amorphous SiO₂, as a mean over its interfaces, is 0.91 eV (20%) under the median of 4 laboratories' measurements. This stack's HSE06 barrier for electrons from the valence edge of Si into amorphous SiO₂, as a mean over its interfaces, is 0.33 eV (8%) under the median of 2 laboratories' measurements. A 4×4 k-mesh moved r²SCAN's formation energies of seven defects by up to 0.03 eV (about 1%) in a stack on Si that is 12 Å wide, and a Si vacancy's by 0.18 eV (about 5%) in one of 11 Å. The search for forms had one round unless the method says two, and it can miss a lower one, above all in a glass. After one round, a harder search put some charge over 0.1 eV lower in r²SCAN in 18 of 70 random defects, by 0.55 eV on average (19% of those formation energies) and up to 1.3. After two, a third round did so in 8 of 50 others, by 0.47 eV on average (23% of those formation energies) and up to 1.0. A state with fewer than two unpaired electrons had our DFT code's light search for lower electronic states, and its standard one lowered none of 180 such states. In 139 defects, VASP's r²SCAN levels on the same structures differed by 0.02 eV on average (0.8% of the first layer's HSE06 gap). In 73 cases drawn at random, a wider search from another seed found a passivated form over 0.1 eV lower in r²SCAN for 21, by up to 3.44 eV (74% of its binding energy). In 69 cases, VASP's r²SCAN binding energy on the same structures differed by 0.03 eV on average (0.5%).", "notes": ["The stack was built round an H atom at this site, so a larger passivant may have less room than one that was there as the insulator grew.", "In each charge the search preferred forms in which the passivant stays as a cap on that atom. One with other bonds can be lower.", "Bare: The defect may have further levels in its own layer's wider gap, since a charge whose orbital lies in the bands of Si can't be kept on it here.", "Bare: At a level outside the gap of Si, one of the two charges would in time give its carrier to those bands. It stays at the defect here, since this thin cell's gap is wider or its own atoms hold it.", "With the passivant: The defect may have further levels in its own layer's wider gap, since a charge whose orbital lies in the bands of Si can't be kept on it here.", "Bare: In a separate study of the same states, a cell of twice the area moved HSE06's level +1/0 by -0.12 eV (10% of the gap). So the levels aren't converged to better than that."], "conventions": "Edges, levels and orbitals count from each functional's own valence edge of Si, where that layer comes nearest to the bare defect. A built-in field makes that edge vary with depth, which moves any energy that changes the charge. A binding energy is what it takes to remove the passivant, and a reaction energy is negative where passivation gives energy off. An energy at an edge or at mid-gap has the Fermi level there in Si, and each defect in its lowest held charge. Atoms keep their numbers in the clean stack, added ones follow those, and z runs across the layers. Each near atom is at its periodic image nearest the defect, so a bond may cross the cell's edge. An IAO charge is an atom's charge in our DFT code's intrinsic atomic orbitals.", "band_edges_eV": {"HSE06": {"Si": {"valence": 0.0, "conduction": 1.13}, "amorphous SiO₂": {"valence": -3.59, "conduction": 3.88}}, "HISS": {"Si": {"valence": 0.0, "conduction": 1.41}, "amorphous SiO₂": {"valence": -4.09, "conduction": 4.46}}, "TASK": {"Si": {"valence": 0.0, "conduction": 1.0}, "amorphous SiO₂": {"valence": -3.37, "conduction": 5.13}}, "r²SCAN": {"Si": {"valence": 0.0, "conduction": 0.76}, "amorphous SiO₂": {"valence": -3.01, "conduction": 3.35}}, "G₀W₀ from HSE06, in the bulk crystal, on HSE06's scale, with no like correction to the defect's levels": {"known_error": "G₀W₀'s edges aren't shown to be better than the hybrids'. It has no vertex terms or vibrations, its gap of Si is 1.41 eV, or 26% over the 1.12 measured at room temperature, and a start from r²SCAN made seven crystals' gaps 6 to 15% narrower.", "Si": {"valence": -0.55, "conduction": 0.86}}}, "binding_energy_eV": {"against a free O atom": {"with both in charge 0": {"HSE06": 4.97, "HISS": 5.04, "r²SCAN": 5.35}, "with both in charge −1": {"HSE06": 6.97, "HISS": 7.16}, "at the valence edge": {"HSE06": 4.12, "HISS": 3.96, "r²SCAN": 4.97}, "at mid-gap": {"HSE06": 5.24, "HISS": 5.08, "r²SCAN": 5.73}, "at the conduction edge": {"HSE06": 6.08, "HISS": 6.16, "r²SCAN": 6.27}}}, "reaction_energy_at_mid-gap_eV": {"exchanging atoms with O₂ molecules": {"HSE06": -2.52, "HISS": -2.55, "r²SCAN": -2.9}}, "effect on the gap of Si": {"bare, it has a deep level in the gap; with the passivant, it has a deep level in the gap": ["HSE06", "HISS"], "bare, it is neutral across the gap; with the passivant, it has the charge −1 across the gap, as a fixed charge or an ionised acceptor": ["TASK"], "bare, it has a deep level in the gap; with the passivant, it has the charge −1 across the gap, as a fixed charge or an ionised acceptor": ["r²SCAN"]}, "lowest_held_charges_as_the_Fermi_level_rises_through_that_gap": {"bare": {"HSE06": ["+1", "0"], "HISS": ["+1", "0"], "TASK": ["0"], "r²SCAN": ["+1", "0"]}, "passivated": {"HSE06": ["0", "−1"], "HISS": ["0", "−1"], "TASK": ["−1"], "r²SCAN": ["−1"]}}, "charge_transition_levels_eV": {"bare": {"0/−1": {"HSE06": 2.01, "HISS": 2.4, "TASK": 2.06}}, "passivated": {"0/−1": {"HSE06": 0.01, "HISS": 0.28, "TASK": -0.42, "r²SCAN": -0.16}}}, "agreement_of_the_functionals": {"spread_of_the_binding_energy_at_mid-gap": "0.65 eV, or 12% of HSE06's binding energy", "all_give_the_reaction_with_the_elements_one_sign": true}, "bare_at_mid-gap_in_HSE06": [{"charge": "+1", "net_spin_moment_mu_B": 0, "atoms": [{"atom": "Si126", "bonds_angstrom": {"O208": 1.567, "O204": 1.585, "O172": 1.592, "O168": 1.815}, "bond_angles_degrees": [102.0, 105.3, 109.4, 112.0, 113.8, 114.4], "iao_charge": 1.84, "iao_charge_in_the_clean_stack": 1.58}], "new_bonds_angstrom": {"Si126–O168": 1.81}, "largest_move_of_a_host_atom_angstrom": {"within 5 Å": 1.83, "beyond": 0.72}, "included_correction_for_periodic_images_eV": 0.11}], "passivated_in_HSE06": [{"charge": "0", "net_spin_moment_mu_B": 1, "atoms": [{"atom": "O232", "bonds_angstrom": {"Si126": 1.653}, "iao_charge": -0.48}, {"atom": "Si126", "bonds_angstrom": {"O208": 1.589, "O172": 1.601, "O204": 1.619, "O232": 1.653}, "bond_angles_degrees": [106.3, 107.9, 109.2, 109.9, 111.3, 112.2], "iao_charge": 1.84, "iao_charge_in_the_clean_stack": 1.58}], "new_bonds_angstrom": {"Si126–O232": 1.65}, "largest_move_of_a_host_atom_angstrom": {"within 5 Å": 0.07, "beyond": 0.05}, "hirshfeld_spins": {"O232": 0.87}, "hyperfine_couplings_MHz": [{"atom": "O232", "isotope": "O-17", "isotropic": -36.3, "principal_values": [-312.7, 101.0, 102.8]}, {"atom": "Si126", "isotope": "Si-29", "isotropic": 40.5, "principal_values": [38.9, 40.3, 42.4]}, {"atom": "O172", "isotope": "O-17", "isotropic": -7.1, "principal_values": [-18.1, -1.7, -1.5]}, {"atom": "O164", "isotope": "O-17", "isotropic": -10.2, "principal_values": [-14.9, -7.9, -7.9]}], "localised_orbitals": [{"eV": 0.14, "spin": "down", "filling": 0.0, "share_on_the_near_atoms": 0.99, "largest_shares": {"O232": 0.84}}], "included_correction_for_periodic_images_eV": 0.0}, {"charge": "−1", "net_spin_moment_mu_B": 0, "atoms": [{"atom": "O232", "bonds_angstrom": {"Si126": 1.528}, "iao_charge": -1.04}, {"atom": "Si126", "bonds_angstrom": {"O232": 1.528, "O208": 1.641, "O172": 1.661, "O204": 1.684}, "bond_angles_degrees": [98.1, 100.9, 103.6, 115.0, 117.9, 118.4], "iao_charge": 1.72, "iao_charge_in_the_clean_stack": 1.58}], "new_bonds_angstrom": {"Si126–O232": 1.53}, "largest_move_of_a_host_atom_angstrom": {"within 5 Å": 0.17, "beyond": 0.08}, "localised_orbitals": [{"eV": -1.62, "spin": "both", "filling": 1.0, "share_on_the_near_atoms": 0.74, "largest_shares": {"O232": 0.55}}, {"eV": -0.05, "spin": "both", "filling": 1.0, "share_on_the_near_atoms": 0.99, "largest_shares": {"O232": 0.83}}, {"eV": -0.01, "spin": "both", "filling": 1.0, "share_on_the_near_atoms": 0.99, "largest_shares": {"O232": 0.82}}], "included_correction_for_periodic_images_eV": 0.16, "near_atoms_angstrom": {"Si126": [-0.01, -0.57, 0.22], "O232": [-0.22, 0.79, -0.44], "O172": [0.73, -0.63, 1.7], "O204": [0.86, -1.68, -0.7], "O208": [-1.34, -1.46, 0.59], "Si139": [0.5, -1.93, -2.23], "O194": [0.25, -0.58, -3.03], "O164": [1.42, 2.75, 1.01], "Si143": [2.14, -0.75, 2.37], "Si147": [-2.63, -2.35, 0.61], "O212": [3.14, 0.44, 1.91], "O210": [-0.88, -2.79, -2.42], "Si132": [0.91, 0.72, -3.65], "O218": [-0.8, 2.82, 2.48], "O190": [2.26, 1.15, -2.9], "O206": [-1.44, 3.28, -1.65], "Si145": [0.72, 3.29, 2.35], "O180": [-0.17, 1.91, -3.66], "O199": [2.91, -2.15, 2.05]}}], "higher_forms_with_the_passivant": {"charge −1": {"r²SCAN": [{"eV_higher": 0.24, "net_spin_moment_mu_B": 0, "new_bonds_angstrom": {"Si126–O232": 1.59, "Si139–O232": 1.86}}]}}, "charges_tried_and_not_held_with_the_passivant": {"HSE06": {"+1": "a hole lay in the stack's own filled states, wholly or in part"}, "r²SCAN": {"+1": "a hole lay in the stack's own filled states, wholly or in part"}}, "run_times": ["r²SCAN relaxation in our DFT code, 8 runs (230 to 231 atoms): 48 to 317 s each on 16 vCPUs (AMD EPYC).", "search of the defect's forms with the learned potential PET-MAD, 3 runs (230 to 231 atoms): 183 to 344 s each on 16 vCPUs (AMD EPYC, Intel Xeon).", "r²SCAN single point with a search for lower states in our DFT code, 5 runs (230 to 231 atoms): 91 to 881 s each on 16 vCPUs (AMD EPYC).", "r²SCAN rough single points on the proposed forms in our DFT code, 4 runs (230 to 231 atoms): 18 to 65 s each on 16 vCPUs (AMD EPYC).", "HSE06 relaxation in our DFT code (231 atoms): 241 s on 16 vCPUs (AMD EPYC).", "HSE06 single point with a search for lower states in our DFT code, 3 runs (231 atoms): 30 to 56 s each on one H100.", "HSE06 relaxation in our DFT code, 2 runs (230 atoms): 18 to 32 s each on one H200.", "HSE06 relaxation in our DFT code, 4 runs (230 to 231 atoms): 15 to 50 s each on one H100.", "HSE06 single point with a search for lower states in our DFT code, 3 runs (230 atoms): 27 to 85 s each on one H200.", "HISS single point with a search for lower states in our DFT code, 3 runs (230 atoms): 47 to 67 s each on one H200.", "HISS single point with a search for lower states in our DFT code, 3 runs (231 atoms): 44 to 75 s each on one H100.", "TASK single point with a search for lower states in our DFT code, 4 runs (230 to 231 atoms): 84 to 429 s each on 16 vCPUs (AMD EPYC).", "r²SCAN relaxation in our DFT code, 6 runs (231 atoms): 11 to 27 s each on one H100.", "relaxations with a learned potential, and not DFT, 4 runs (231 atoms): 5 to 14 s each on one shared H100.", "r²SCAN single point with a search for lower states in our DFT code, 2 runs (231 atoms): 10 to 16 s each on one H100.", "TASK single point with a search for lower states in our DFT code, 2 runs (231 atoms): 11 to 20 s each on one H100."]}